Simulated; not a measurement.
{"property": "hyperfine couplings of a paramagnetic defect, as ESR and ENDOR would see them", "host": "tetragonal SrTiO₃", "formula": "SrTiO3", "defect": "Mg on a site of Ti next to an interstitial H", "symbol": "Mg_Ti–H_i", "charge": 0, "spin_S": "1/2", "method": "Every coupling is calculated by DFT, and not measured, in the plane-wave PAW program VASP 6.6.1 (a patched build), with the tensors as in Szász, Hornos, Marsman and Gali (Phys. Rev. B 88, 075202). Each is under its method's name: the screened hybrid HSE06; DD-PBE0, an unscreened hybrid with a share of 1/ε∞ = 0.177 of exact exchange (with ε∞ from r²SCAN in our DFT code); the meta-GGA r²SCAN; or the GGA PBEsol. With less exact exchange a trapped carrier tends to spread further. The cell has 130 sites, on r²SCAN's lattice from our DFT code, with the Γ point alone, a cutoff of 405 eV and the PAW files H, Mg_pv, O, Sr_sv_GW and Ti_sv. The starting structure and the spin came from an earlier search over sites, shapes and spins, in r²SCAN and HSE06 in our DFT code. HSE06 relaxed it at that spin, aiming at forces under 0.05 eV/Å. Each method was then made self-consistent at that one structure and spin, from HSE06's orbitals. The contact term includes VASP's perturbative term for the core's polarisation at O and Ti, which VASP finds with a GGA's potential in every method. It leaves out the frozen core's polarisation at Mg and Sr. The calculation is scalar-relativistic, with no spin–orbit coupling, and so has no g shift and no orbital term. It has no vibrations either. Nuclear spins, moments and abundances are from EasySpin's table, after Stone (IAEA INDC(NDS)-0658 and 0650).", "lab_check": "For nuclei other than transition-metal guests' own, the method passed its check against 73 measured couplings of 45 centres: HSE06's median error in a coupling's size was 7%, with 65 within 30%. DD-PBE0's was 7%, r²SCAN's 10% and PBEsol's 19%. HSE06's median error in 16 measured quadrupole couplings' sizes was 8%, and 58 of 71 centres had the point group of their source's model. Signs weren't checked, and many of the measured values were read from abstracts or from others' tables. Another 8 measured centres have no finished calculation.", "known_error": "In tests in HSE06 on a few centres, the largest coupling of the atom with the most spin changed by up to 7% in a cell twice as large (5 centres, in SiC, AlN, Si₃N₄ and HfO₂), by up to 3% with a higher cutoff and finer grids (9 centres), and by under 1% when relaxed further (10). In the first two of those tests, weaker couplings changed by up to 11% and 6%. All of those were at the Γ point. For five more centres in smaller cells of InGaZnO₄, In₂O₃ and ZnO, three of them at a mean-value point, the higher cutoff and finer grids changed none by over 4%. In narrower gaps the spin reaches further, and the errors are larger: for Se⁺ in Si, in PBEsol, 512 sites on a mesh changed the nearest Si's coupling by about 20%, and a weaker one by over a factor of two. Each PAW file was tested on a few small radicals or free ions, against all-electron X2C in PySCF in the same functional, with the coupling's operator by our own code. Each isotope below has VASP's error in a for the worst test with s-like spin, and for the worst with pure p or d spin, whose a comes from polarisation alone, where there was such a test. Those errors are percentages of the all-electron HSE06 value, and a positive one lies on the side away from zero. With p or d spin, much of r²SCAN's and PBEsol's difference from HSE06 in a is this error in the core's treatment, so b and the atoms' spins compare the functionals more fairly. The field gradients weren't tested in that way. Quadrupole couplings of B, Zn, Ga, Ge and In may be somewhat off. Searching 61 defects again, with three times the random moves, found a lower state at 7 of their 183 stable charges (4%).", "definitions": "Couplings are for H = S·A·I, with the state's whole spin S, and include the sign of the isotope's magnetic moment. The isotropic part a is the contact term. The axial part b is half of the dipolar principal value of largest size, so an axial tensor has a + 2b along its axis and a − b across it. At g = 2, 28.0 MHz splits a line by 1 mT. Vzz is the electric field gradient's principal value of largest size, and η is |Vxx − Vyy|/|Vzz|. In the methods other than HSE06, b and Vzz are from the principal values whose axes lie nearest to HSE06's. An atom's spin is the net spin, in electrons, of all the space that is nearer to it than to any other atom, so a vacancy's is shared among its neighbours. The parts by angular momentum are those within its PAW sphere, which misses much of a diffuse orbital and can take in some of a neighbour's. Places are in Å from the defect's middle. They and the axes are in the Cartesian frame of the primitive cell below. A small v is a vacancy.", "notes": ["In the search this charge was never the lowest, at any Fermi level in the gap, so it would be seen only out of equilibrium, as after light or irradiation.", "A list of an atom's neighbours stops at twelve, so more can lie within its range of lengths.", "In the search for starts, HSE06's perfect cell of this host gained energy by distorting, so some of the distortion here may be the host's own."], "structure_in_HSE06": {"in_words": "One Mg lies on a 6-fold site of Ti, with 6 O at 1.96 to 2.09 Å and 1 H at 2.00 Å. One H lies between the sites, with 1 O at 0.97 Å. Those two atoms are 2.00 Å apart.", "atoms_as_element_x_y_z_spin": ["Mg 0.33 0.28 0.90 0.00", "H -0.33 -0.28 -0.90 0.00", "O 0.40 0.30 -1.18 0.00", "O -1.19 -1.06 0.50 0.05", "O 0.07 0.17 2.84 0.00", "O 1.65 1.75 0.96 0.03", "O 1.71 -1.17 0.89 0.00", "O -1.15 1.69 0.73 0.75", "O -1.14 -1.10 -2.94 0.00", "Sr 0.28 -2.60 -1.27 0.00", "Sr -2.67 0.32 -1.30 0.00", "Ti 0.20 0.28 -3.27 0.00", "O -1.14 1.64 -3.07 0.00", "O 1.59 -1.18 -3.20 0.00", "Sr 3.01 0.31 2.71 0.00", "Sr 0.27 -2.47 2.70 0.00", "O -2.67 -2.61 -1.17 0.00", "Sr 0.26 3.07 2.74 0.00", "Sr 0.24 3.02 -1.27 0.00", "Sr 2.99 0.28 -1.23 0.00", "Sr -2.54 0.28 2.72 0.00", "Ti -2.48 -2.39 0.67 0.00", "O 1.62 1.59 -3.21 0.00", "Ti 0.24 0.32 4.64 0.00"]}, "spin_on_all_atoms_by_element": {"HSE06": {"H": 0.0, "Mg": 0.0, "O": 1.06, "Sr": -0.01, "Ti": -0.05}, "DD-PBE0": {"H": 0.0, "Mg": 0.0, "O": 1.06, "Sr": -0.01, "Ti": -0.05}, "r²SCAN": {"H": 0.0, "Mg": 0.0, "O": 1.08, "Sr": -0.01, "Ti": -0.06}, "PBEsol": {"H": 0.0, "Mg": 0.0, "O": 1.07, "Sr": -0.01, "Ti": -0.06}}, "isotopes": {"¹H": {"I": "1/2", "γ/2π_MHz/T": 42.577, "natural_abundance_percent": 99.9885, "tests_on_radicals": {"with s-like spin": {"all_electron_a_in_HSE06_MHz": 1440, "VASP's_error_percent": {"HSE06": 0, "r²SCAN": 1, "PBEsol": 0}}}}, "²⁵Mg": {"I": "5/2", "γ/2π_MHz/T": -2.608, "Q_barn": 0.199, "natural_abundance_percent": 10.0, "tests_on_radicals": {"with s-like spin": {"all_electron_a_in_HSE06_MHz": -177, "VASP's_error_percent": {"HSE06": 0, "r²SCAN": -6, "PBEsol": 0}}, "VASP's_error_in_b_in_HSE06_percent": 1}}, "¹⁷O": {"I": "5/2", "γ/2π_MHz/T": -5.774, "Q_barn": -0.0256, "natural_abundance_percent": 0.038, "tests_on_radicals": {"with s-like spin": {"all_electron_a_in_HSE06_MHz": -275, "VASP's_error_percent": {"HSE06": 3, "r²SCAN": 15, "PBEsol": 6}}, "with pure p spin": {"all_electron_a_in_HSE06_MHz": -58.8, "VASP's_error_percent": {"HSE06": 5, "r²SCAN": 69, "PBEsol": 19}}, "VASP's_error_in_b_in_HSE06_percent": 2}}, "⁴⁷Ti": {"I": "5/2", "γ/2π_MHz/T": -2.404, "Q_barn": 0.302, "natural_abundance_percent": 7.44, "tests_on_radicals": {"with pure d spin": {"all_electron_a_in_HSE06_MHz": 54.8, "VASP's_error_percent": {"HSE06": 21, "r²SCAN": -7}}, "with s-like spin": {"all_electron_a_in_HSE06_MHz": -40.1, "VASP's_error_percent": {"HSE06": -18, "r²SCAN": 28, "PBEsol": -20}}, "VASP's_error_in_b_in_HSE06_percent": 6}}, "⁸⁷Sr": {"I": "9/2", "γ/2π_MHz/T": -1.851, "Q_barn": 0.305, "natural_abundance_percent": 7.0, "tests_on_radicals": {"with s-like spin": {"all_electron_a_in_HSE06_MHz": -405, "VASP's_error_percent": {"HSE06": -2, "r²SCAN": 24, "PBEsol": -1}}, "VASP's_error_in_b_in_HSE06_percent": 8}}}, "about_the_shells": "No symmetry was imposed on the runs. The approximate point group has those of the crystal's operations that keep the nearby atoms within 0.07 Å (0.2 Å in a flexible network, if its bonds match), and the main spins and their couplings within 15%, in HSE06 or on a mesh if one was run. Spins and tensors are averaged over it, since the supercell and its k-point often have less symmetry than the defect. Where they split like nuclei by more than that, the group found is too low. A shell is the nuclei of one element that lie about as far from the defect's middle and whose principal values match within about 5% of the largest, by symmetry or by chance. Its values are their mean, and its place, neighbours and axis are those of one of them. Only the defect's own atoms, those with the most spin and the most strongly coupled are given, and none that lies nearly as close to the defect's image in the next cell. The values are for one frozen structure, whose spin can be gathered on fewer atoms than ESR finds. A real centre that hops or tunnels between like distortions shows their average, and one on another of the host's sites may differ.", "approximate_point_group": "C1", "shells": [{"nucleus": "¹H", "count": 1, "role": "the defect's own", "place_Å": "-0.33 -0.28 -0.90", "from_the_nearest_atom_with_the_most_spin_Å": 2.69, "neighbours": "1 O at 0.97 Å, 1 Mg at 2.00 Å and 2 Sr at 2.43 to 2.44 Å", "spin_on_each_atom": {"HSE06": -0.001, "DD-PBE0": -0.001, "r²SCAN": -0.001, "PBEsol": -0.001}, "isotropic_a_MHz": {"HSE06": 0.18, "DD-PBE0": 0.15, "r²SCAN": 0.14, "PBEsol": 0.04}, "axial_b_MHz": {"HSE06": 2.86, "DD-PBE0": 2.6, "r²SCAN": 2.26, "PBEsol": 1.66}, "principal_values_in_HSE06_MHz": [5.9, -3.34, -2.03], "axis_of_b_in_HSE06": "-0.36 0.67 0.65"}, {"nucleus": "²⁵Mg", "count": 1, "role": "the defect's own", "place_Å": "0.33 0.28 0.90", "from_the_nearest_atom_with_the_most_spin_Å": 2.05, "neighbours": "6 O at 1.96 to 2.09 Å and 1 H at 2.00 Å", "spin_on_each_atom": {"HSE06": -0.004, "DD-PBE0": -0.004, "r²SCAN": -0.004, "PBEsol": -0.003}, "spin_in_its_sphere_in_HSE06": {"s": -0.001, "p": -0.001, "d": -0.001}, "isotropic_a_MHz": {"HSE06": 2.09, "DD-PBE0": 1.95, "r²SCAN": 1.82, "PBEsol": 1.54}, "axial_b_MHz": {"HSE06": -0.26, "DD-PBE0": -0.24, "r²SCAN": -0.18, "PBEsol": -0.16}, "principal_values_in_HSE06_MHz": [2.37, 2.33, 1.56], "axis_of_b_in_HSE06": "0.73 -0.68 0.08", "quadrupole_coupling_eQVzz/h_MHz": {"HSE06": -1.8, "DD-PBE0": -1.57, "r²SCAN": -1.37, "PBEsol": -0.67}, "η_in_HSE06": 0.83}, {"nucleus": "¹⁷O", "count": 1, "role": "the one with the most spin in HSE06", "place_Å": "-1.15 1.69 0.73", "neighbours": "1 Ti at 2.02 Å, 1 Mg at 2.05 Å and 3 Sr at 2.77 to 2.81 Å", "spin_on_each_atom": {"HSE06": 0.754, "DD-PBE0": 0.688, "r²SCAN": 0.601, "PBEsol": 0.448}, "spin_in_its_sphere_in_HSE06": {"s": 0.01, "p": 0.608}, "isotropic_a_MHz": {"HSE06": -38.8, "DD-PBE0": -31.9, "r²SCAN": -68.5, "PBEsol": -15.9}, "core's_part_of_a_in_HSE06_MHz": 96.0, "axial_b_MHz": {"HSE06": -112, "DD-PBE0": -103, "r²SCAN": -90.5, "PBEsol": -65.0}, "principal_values_in_HSE06_MHz": [-263, 73.8, 72.8], "axis_of_b_in_HSE06": "0.61 0.79 0.05", "quadrupole_coupling_eQVzz/h_MHz": {"HSE06": -13.8, "DD-PBE0": -12.5, "r²SCAN": -10.6, "PBEsol": -7.3}, "η_in_HSE06": 0.11}, {"nucleus": "¹⁷O", "count": 1, "place_Å": "-1.06 4.24 0.70", "from_the_nearest_atom_with_the_most_spin_Å": 2.55, "neighbours": "2 Ti at 1.92 to 2.05 Å and 2 Sr at 2.66 to 2.69 Å", "spin_on_each_atom": {"HSE06": 0.139, "DD-PBE0": 0.156, "r²SCAN": 0.156, "PBEsol": 0.15}, "spin_in_its_sphere_in_HSE06": {"s": 0.004, "p": 0.124}, "isotropic_a_MHz": {"HSE06": -21.3, "DD-PBE0": -18.5, "r²SCAN": -26.0, "PBEsol": -10.9}, "core's_part_of_a_in_HSE06_MHz": 20.3, "axial_b_MHz": {"HSE06": -23.2, "DD-PBE0": -25.5, "r²SCAN": -25.3, "PBEsol": -23.1}, "principal_values_in_HSE06_MHz": [-67.7, 2.14, 1.62], "axis_of_b_in_HSE06": "-0.35 0.94 -0.02", "quadrupole_coupling_eQVzz/h_MHz": {"HSE06": -2.54, "DD-PBE0": -2.7, "r²SCAN": -2.51, "PBEsol": -2.17}, "η_in_HSE06": 0.61}, {"nucleus": "¹⁷O", "count": 1, "place_Å": "-1.19 -1.06 0.50", "from_the_nearest_atom_with_the_most_spin_Å": 2.76, "neighbours": "1 H at 1.82 Å, 1 Ti at 1.86 Å, 1 Mg at 2.07 Å and 3 Sr at 2.71 to 2.92 Å", "spin_on_each_atom": {"HSE06": 0.049, "DD-PBE0": 0.057, "r²SCAN": 0.065, "PBEsol": 0.067}, "spin_in_its_sphere_in_HSE06": {"s": 0.002, "p": 0.044}, "isotropic_a_MHz": {"HSE06": -10.6, "DD-PBE0": -9.64, "r²SCAN": -13.0, "PBEsol": -6.3}, "core's_part_of_a_in_HSE06_MHz": 7.19, "axial_b_MHz": {"HSE06": -8.46, "DD-PBE0": -9.67, "r²SCAN": -10.8, "PBEsol": -10.3}, "principal_values_in_HSE06_MHz": [-27.5, -2.22, -2.03], "axis_of_b_in_HSE06": "-0.27 0.95 0.15", "quadrupole_coupling_eQVzz/h_MHz": {"HSE06": 0.9, "DD-PBE0": 1.0, "r²SCAN": 1.09, "PBEsol": 1.22}, "η_in_HSE06": 0.51}, {"nucleus": "¹⁷O", "count": 1, "place_Å": "-3.83 1.59 0.87", "from_the_nearest_atom_with_the_most_spin_Å": 2.68, "neighbours": "2 Ti at 1.95 to 1.98 Å and 3 Sr at 2.61 to 2.77 Å", "spin_on_each_atom": {"HSE06": 0.051, "DD-PBE0": 0.059, "r²SCAN": 0.067, "PBEsol": 0.072}, "spin_in_its_sphere_in_HSE06": {"s": 0.001, "p": 0.048}, "isotropic_a_MHz": {"HSE06": -8.7, "DD-PBE0": -7.38, "r²SCAN": -10.8, "PBEsol": -4.68}, "core's_part_of_a_in_HSE06_MHz": 7.77, "axial_b_MHz": {"HSE06": -9.08, "DD-PBE0": -10.1, "r²SCAN": -11.2, "PBEsol": -11.3}, "principal_values_in_HSE06_MHz": [-26.9, 0.5, 0.26], "axis_of_b_in_HSE06": "0.94 -0.32 -0.08", "quadrupole_coupling_eQVzz/h_MHz": {"HSE06": -1.51, "DD-PBE0": -1.41, "r²SCAN": -1.29, "PBEsol": -1.04}, "η_in_HSE06": 0.7}, {"nucleus": "⁴⁷Ti", "count": 1, "place_Å": "-2.59 3.10 0.69", "from_the_nearest_atom_with_the_most_spin_Å": 2.02, "neighbours": "6 O at 1.85 to 2.08 Å", "spin_on_each_atom": {"HSE06": -0.032, "DD-PBE0": -0.03, "r²SCAN": -0.03, "PBEsol": -0.023}, "spin_in_its_sphere_in_HSE06": {"s": -0.002, "p": -0.004, "d": -0.03}, "isotropic_a_MHz": {"HSE06": 3.78, "DD-PBE0": 3.41, "r²SCAN": 4.83, "PBEsol": 2.41}, "core's_part_of_a_in_HSE06_MHz": -1.54, "axial_b_MHz": {"HSE06": -0.27, "DD-PBE0": -0.24, "r²SCAN": -0.25, "PBEsol": -0.12}, "principal_values_in_HSE06_MHz": [4.16, 3.94, 3.24], "axis_of_b_in_HSE06": "0.03 -0.02 1.00", "quadrupole_coupling_eQVzz/h_MHz": {"HSE06": 13.3, "DD-PBE0": 13.6, "r²SCAN": 14.6, "PBEsol": 15.1}, "η_in_HSE06": 0.56}, {"nucleus": "⁸⁷Sr", "count": 1, "place_Å": "0.26 3.07 2.74", "from_the_nearest_atom_with_the_most_spin_Å": 2.81, "neighbours": "12 O at 2.61 to 2.92 Å", "spin_on_each_atom": {"HSE06": -0.002, "DD-PBE0": -0.002, "r²SCAN": -0.002, "PBEsol": -0.002}, "spin_in_its_sphere_in_HSE06": {"s": -0.002, "d": -0.002}, "isotropic_a_MHz": {"HSE06": 3.32, "DD-PBE0": 3.38, "r²SCAN": 3.99, "PBEsol": 2.4}, "axial_b_MHz": {"HSE06": -0.27, "DD-PBE0": -0.23, "r²SCAN": -0.19, "PBEsol": -0.12}, "principal_values_in_HSE06_MHz": [3.68, 3.5, 2.77], "axis_of_b_in_HSE06": "0.42 0.82 0.39", "quadrupole_coupling_eQVzz/h_MHz": {"HSE06": 15.4, "DD-PBE0": 15.0, "r²SCAN": 15.5, "PBEsol": 14.9}, "η_in_HSE06": 0.42}], "agreement_between_methods": {"about": "Each is against HSE06. The overlap is 1 − Σ|s − s′|/Σ(|s| + |s′|) over all atoms, and is 1 where their spins are the same. The counts and the mean are over the shells above that have a principal value of 5 MHz or more in HSE06, and the mean is of the changes' sizes, in the principal value whose axis lies nearest to that of HSE06's largest.", "DD-PBE0": {"overlap_of_the_atoms'_spins": 0.94, "shells_with_the_same_sign_of_a": "5 of 5", "same_strongest_shell": true, "mean_change_in_the_largest_principal_value_percent": 6}, "r²SCAN": {"overlap_of_the_atoms'_spins": 0.85, "shells_with_the_same_sign_of_a": "5 of 5", "same_strongest_shell": true, "mean_change_in_the_largest_principal_value_percent": 18}, "PBEsol": {"overlap_of_the_atoms'_spins": 0.71, "shells_with_the_same_sign_of_a": "5 of 5", "same_strongest_shell": true, "mean_change_in_the_largest_principal_value_percent": 21}}, "host_crystal": {"space_group": "I4/mcm", "primitive_cell_Å": ["-5.5178 0.0000 0.0000", "0.0000 -5.5178 0.0000", "2.7589 2.7589 3.9129"], "supercell_matrix": [[-2, 1, 0], [-1, -1, 1], [2, 1, 3]], "nearest_image_Å": 12.3}, "run_times": ["a rough start in PBEsol or PBEsol+U, an HSE06 relaxation, and the couplings in HSE06 and then in the three other methods, in VASP (131 atoms): 7,966 s on 16 vCPUs (AMD EPYC)."]}